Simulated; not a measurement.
{"formula": "C6H5F4NO3S", "space_group": "P2_1/c", "property": "Bader charges", "method": {"name": "r²SCAN+rVV10, with Bader's analysis of the density", "program": "our DFT code", "known_error": "In our tests on over 100 crystals, our DFT code's and VASP's mean charges of an element differed by 0.01 e in the median, and by about 0.3 e at most, in perchlorates, where our DFT code's match a calculation with all the electrons."}, "notes": ["Sites are numbered by element in the order of the structure's list, and are given only where an element's atoms differ by 0.05 e or more.", "A Bader charge is not an oxidation state: in a salt it's usually smaller, and in an alloy it also counts how the atoms share the space.", "Our own script averages the atoms' charges, and gives any maximum of the density on a bond between two like atoms of a non-metal or metalloid to those atoms.", "The remaining notes are on the crystal's structure and ground state.", "In a crystal of molecules, the gap in r²SCAN+rVV10 was typically 35 to 45% narrower than by G₀W₀ in our tests."], "structure": {"cell": {"a": 5.828, "b": 12.265, "c": 12.226, "beta": 103.93}, "sites": [["C", "4e", 0.1111, 0.1639, 0.0358], ["C", "4e", 0.096, 0.6185, 0.529], ["C", "4e", 0.1359, 0.6191, 0.6449], ["C", "4e", 0.2289, 0.2127, 0.8678], ["C", "4e", 0.273, 0.212, 0.9838], ["C", "4e", 0.336, 0.5487, 0.1124], ["H", "4e", 0.1467, 0.1603, 0.1267], ["H", "4e", 0.2263, 0.5802, 0.4916], ["H", "4e", 0.2873, 0.5838, 0.7027], ["H", "4e", 0.342, 0.2466, 0.8177], ["H", "4e", 0.4343, 0.2481, 0.0329], ["O", "4e", 0.0406, 0.594, 0.237], ["O", "4e", 0.4139, 0.5058, 0.3275], ["O", "4e", 0.4119, 0.6964, 0.2679], ["N", "4e", 0.0289, 0.1656, 0.812], ["S", "4e", 0.2947, 0.5907, 0.2517], ["F", "4e", 0.0117, 0.6643, 0.802], ["F", "4e", 0.2245, 0.0443, 0.5771], ["F", "4e", 0.2544, 0.6263, 0.0354], ["F", "4e", 0.4331, 0.0349, 0.3818]], "relaxed_in": "r²SCAN+rVV10", "starting_structure": "a measured one from the Crystallography Open Database"}, "values": {"mean_charges_e": {"C": 0.47, "H": 0.17, "O": -1.4, "N": -0.69, "S": 3.5, "F": -0.58}, "charges_of_unlike_sites_e": {"C1": 0.02, "C2": 0.04, "C3": 0.46, "C4": 0.45, "C5": 0.07, "C6": 1.8, "H1": 0.15, "H2": 0.13, "H3": 0.22, "H4": 0.22, "H5": 0.14, "F1": -0.29, "F2": -0.67, "F3": -0.67, "F4": -0.67}, "mean_basin_volumes_Å3": {"C": 9.4, "H": 5.4, "O": 17.8, "N": 9.0, "S": 4.8, "F": 14.8}}, "ground_state": {"method": "r²SCAN+rVV10", "program": "our DFT code", "energy_above_hull_meV_per_atom": 379, "magnetic_order": "none"}, "notes_on_the_results": {"notes": ["The remaining notes are on the crystal's structure and ground state.", "Its volume ends 10% smaller than in the measured structure from which it began. The calculation leaves out thermal and zero-point expansion."]}, "run_times": {"this_property": ["Our DFT code, r²SCAN+rVV10 single point with Bader charges (80 atoms, 48 k-points): 1.9 min on 16 vCPUs (Intel Xeon)."]}}